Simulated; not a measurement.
{"formula": "Rb4TlF5", "space_group": "I4", "property": "effective masses", "method": {"name": "r²SCAN without spin–orbit coupling or phonons, as the bare bands' conductivity masses, averaged over each edge's carriers at 300 K", "program": "The DFT code and BoltzTraP2 26.3.1", "known_error": "Without spin–orbit coupling, masses in compounds of Tl, Pb, Bi, Po or At can be far off, and in our tests on two lead chalcogenides were about four times the measured ones or more."}, "notes": ["A carrier's mass is the harmonic mean over directions.", "The distance to the next band is the least at one k-point, among the states within 0.1 eV of the edge.", "Spin–orbit coupling on its heavy atoms can change the masses markedly.", "Coordinates of k are in the reciprocal axes of the conventional cell.", "The remaining notes are on the crystal's structure and ground state.", "Without spin–orbit coupling, the gap in r²SCAN of a halide of Tl or Pb is typically about 10% too narrow.", "With spin–orbit coupling a gap in r²SCAN is usually too narrow, so it needn't be nearer the real one than the gap without."], "values": {"electron_mass_mₑ": 1.1, "electron_masses_by_direction_mₑ": {"in the ab plane": 1.1, "along c": 1.2}, "electron_density_of_states_mass_mₑ": 1.8, "effective_density_of_conduction_states_at_300_K_per_cm3": 6.2e+19, "conduction_bottom_at": "zone-boundary point k = (0.5, 0.5, 0)", "distance_to_the_next_conduction_band_eV": 0.7, "hole_mass_mₑ": 2.0, "hole_masses_by_direction_mₑ": {"in the ab plane": 20, "along c": 0.72}, "hole_density_of_states_mass_mₑ": 5.9, "effective_density_of_valence_states_at_300_K_per_cm3": 3.6e+20, "valence_top_at": "zone-boundary point k = (0.5, 0.5, 0.5)", "distance_to_the_next_valence_band_eV": 1.53}, "structure": {"cell": {"a": 8.848, "c": 5.681}, "sites": [["Rb", "8c", 0.1006, 0.2983, 0], ["Tl", "2a", 0, 0, 0.5158], ["F", "2a", 0, 0, 0.0904], ["F", "8c", 0.0983, 0.2992, 0.497]], "relaxed_in": "r²SCAN", "starting_structure": "a calculated one from the Open Quantum Materials Database"}, "ground_state": {"method": "r²SCAN", "program": "dft", "energy_above_hull_meV_per_atom": 6, "magnetic_order": "none"}, "run_times": {"this_property": ["r²SCAN single point with band energies (10 atoms, 45 k-points, bands at 42 k-points): 19 s on 4 vCPUs (Intel Xeon).", "r²SCAN single point with band energies, 4 runs (10 atoms, 45 k-points): from 9 s (bands at 272 k-points) to 13 s (bands at 320 k-points) on 16 vCPUs (AMD EPYC), summing to 43 s.", "BoltzTraP2, band interpolation and Boltzmann transport (10 atoms, 3 bands, 536 irreducible k-points): 5 s on 4 vCPUs (AMD EPYC).", "Together these used 13 vCPU-minutes."]}}